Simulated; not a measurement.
{"formula": "TiF2", "space_group": "Pc", "property": "band gap", "method": {"name": "HSE06, without phonons or spin–orbit coupling", "program": "dft", "known_error": "In our tests on 44 magnetic insulators of 3d metals, HSE06 missed the measured gap, mostly an edge of absorption, by 0.7 eV on average, and was usually too wide."}, "notes": ["Those differ slightly, which adds to the error of any difference between the runs, and can by itself fail a check.", "Whether the gap is direct is judged in the zone of the magnetic cell, which is twice as large as the crystal's primitive cell and folds its bands.", "HSE06 can hold up moments and open a false gap in a compound that is really a metal, as many with one d electron or a mixed valence are.", "The remaining notes are on the crystal's structure and ground state.", "A non-collinear magnetic order, of which none was calculated, may be lower.", "r²SCAN+U+rVV10 can choose the wrong magnetic order, or give one to a crystal that really has none.", "A U can give moments to a compound with one d electron that really has none, as it does the metal SrVO₃, and VO₂, whose ions really pair.", "With a U, an order of the d orbitals can distort a crystal far more than it really does."], "values": {"band_gap_eV": 1.83, "gap_type": "direct", "least_direct_gap_eV": 1.83, "sizes_of_the_largest_moments_within_atomic_spheres_μB": {"Ti": 0.93}}, "structure": {"cell": {"a": 5.113, "b": 2.926, "c": 5.139, "beta": 109.3}, "sites": [["Ti", "2a", 0, 0.2419, 0], ["F", "2a", 0.2583, 0.2567, 0.4123], ["F", "2a", 0.7415, 0.2567, 0.2424]], "relaxed_in": "r²SCAN+U+rVV10 (U = 1.4 eV on Ti)", "starting_structure": "a calculated one from the Open Quantum Materials Database"}, "ground_state": {"method": "r²SCAN+U+rVV10", "program": "dft", "energy_above_hull_meV_per_atom": 348, "band_gap_eV": 1.2, "magnetic_order": "antiferromagnetic"}, "notes_on_the_results": {"notes": ["The remaining notes are on the crystal's structure and ground state.", "The crystal's structure is within 0.1 Å of space group R3m.", "The crystal's relaxation began in space group R3m with 3 atoms in the primitive cell, and didn't keep that symmetry.", "The crystal lies 348 meV per atom above another structure of this formula, one from the Materials Project in space group Fm-3m."]}, "run_times": {"this_property": ["HSE06 single point with band energies (12 atoms, 48 k-points, bands at 4 k-points, spin-polarised): 2.4 min on 16 vCPUs (Intel Xeon).", "PBEsol+U single point (12 atoms, 20 k-points, spin-polarised): 8 s on 4 vCPUs (Intel Xeon).", "PBEsol+U single point (12 atoms, 20 k-points, spin-polarised): 3 s on 16 vCPUs (Intel Xeon).", "PBEsol+U search for the lowest filling of the orbitals (12 atoms, 20 k-points, spin-polarised, light settings): 67 s on 4 vCPUs (Intel Xeon).", "HSE06 single point with band energies (12 atoms, 48 k-points, bands at 4 k-points, spin-polarised): 6.0 min on 16 vCPUs (Intel Xeon).", "Together these used 2.3 vCPU-hours."]}}